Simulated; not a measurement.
{"formula": "YSe", "space_group": "Fm-3m", "property": "vacancy", "of": {"defect": "Se vacancy", "charge": 0}, "method": {"name": "r²SCAN supercell, relaxed in a fixed cell", "program": "dft", "known_error": "In 25 pure metals the vacancy's energy was 0.3 eV from the measured one on average and up to 1.1 eV off; no alloy or metallic compound was checked, and of magnetic compounds only two oxides, whose O vacancies were 0.3 and 0.9 eV too high."}, "notes": ["It is in a supercell of 54 atoms that repeats every 12.2 Å.", "Its cell was run without spin, so no moment was looked for.", "In the compound the chemical potential of Se is at most its element's, and wherever it is lower, the vacancy costs less by as much."], "structure": {"cell": {"a": 5.76}, "sites": [["Y", "4a", 0, 0, 0], ["Se", "4b", 0.5, 0.5, 0.5]], "relaxed_in": "r²SCAN", "starting_structure": "a measured one from the Crystallography Open Database"}, "values": {"formation_energy_with_its_atom_put_in_its_element_eV": 4.19, "the_same_with_no_atom_moved_eV": 4.38, "element_as": "trigonal Se (space group P3_121)", "change_of_net_moment_muB": null}, "ground_state": {"method": "r²SCAN", "program": "dft", "energy_above_hull_meV_per_atom": 0, "magnetic_order": "none"}, "notes_on_the_results": {"notes": ["Relaxing moves the nearest atoms: 6 Y by 0.13 Å inwards.", "A learned potential (PET-OMat) gave DFT its first guess, and found no other low minimum by pushing the atoms around this vacancy."]}, "run_times": {"this_property": ["The learned potential PET-OMat, relaxations of a supercell with a vacancy (53 atoms, 1 defect position): 22 s on 16 vCPUs (Intel Xeon).", "r²SCAN relaxation in a fixed cell, 2 runs (16 k-points): 16 s (54 atoms, 3 steps) and 19 s (53 atoms, 4 steps) on 16 vCPUs (AMD EPYC).", "r²SCAN single point, 3 runs: from 4 s (2 atoms, 432 k-points) to 36 s (53 atoms, 16 k-points) on 4 vCPUs (AMD EPYC), summing to 46 s.", "r²SCAN single point (53 atoms, 5×5×5 k-mesh): 32 s on 16 vCPUs (AMD EPYC).", "Together these used 27 vCPU-minutes.", "Its runs, timed or not, include those on the perfect crystal, but not any shared ones behind its element's energy."]}}